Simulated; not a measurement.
{"formula": "Nb3V3Sb2", "space_group": "R32", "property": "relaxed structure and formation energy", "method": {"name": "r²SCAN", "program": "dft", "known_error": "On compounds other than oxides and halides in our tests, it missed measured formation enthalpies by 0.06 eV per atom and volumes by 1.6% on average. Its competing phases and elements may have used any of our builds. Put on one zero, their energies agreed within 0.13 meV per atom in nine of ten, but about one magnetic run in fifty ended in another state."}, "notes": ["A learned potential took the relaxation's first steps, and DFT finished it. No distortion of lower symmetry was looked for, except any that an order of spins or orbitals brings, so the crystal may be unstable against one.", "The values with spin–orbit coupling rest on a further run, with no atom moved. All the others leave it out.", "The hull is built from a list of measured and predicted phases of these elements, in the same method. Most of those were relaxed by a learned potential and then loosely by DFT, which in a few left the potential's cell as it was.", "In our tests the cohesive energies of 22 transition metals missed by 0.4 eV per atom on average, and a compound carries its elements' errors in proportion.", "The states at the Fermi level are averaged over about 0.1 eV.", "The formation energy is relative to bcc Nb, bcc V and rhombohedral Sb.", "Our list of phases has no other structure of this formula, so none was compared."], "values": {"formation_energy_eV_per_atom": -0.276, "energy_above_hull_meV_per_atom": 45, "cohesive_energy_eV_per_atom": 5.08, "band_gap_eV": 0.0, "states_at_fermi_level_per_eV_per_atom": 0.42, "unenhanced_sommerfeld_coefficient_mJ_per_K2_per_mol_of_atoms": 0.99, "density_g_per_cm3": 8.4, "volume_Å3_per_atom": 16.69, "magnetic_order": "none", "formation_energy_with_spin_orbit_eV_per_atom": -0.275, "band_gap_with_spin_orbit_eV": 0.0, "states_at_fermi_level_with_spin_orbit_per_eV_per_atom": 0.42, "dimensions_of_bonding": 3, "is_polar": false, "nearest_neighbours_Å": {"Nb–V": 2.56, "V–Sb": 2.81}, "neighbours": {"Nb": "6 V (2 at 2.56, 2 at 3.08 and 2 at 3.17 Å), 4 Sb (2 at 2.86 and 2 at 2.91 Å) and 4 Nb (2 at 3.09 and 2 at 3.13 Å)", "V": "6 Nb (2 at 2.56, 2 at 3.08 and 2 at 3.17 Å), 4 Sb (2 at 2.81 and 2 at 2.86 Å) and 4 V (2 at 3.08 and 2 at 3.23 Å)", "Sb": "6 V (3 at 2.81 and 3 at 2.86 Å) and 6 Nb (3 at 2.86 and 3 at 2.91 Å) [icosahedron]"}, "lowest_mixture_of_other_formulas": [{"formula": "Nb3Sb", "space_group": "Pm-3n", "share_of_atoms": 0.5, "formation_energy_eV_per_atom": -0.364, "structure_is_from": "the Materials Project"}, {"formula": "V3Sb", "space_group": "Pm-3n", "share_of_atoms": 0.5, "formation_energy_eV_per_atom": -0.278, "structure_is_from": "the Materials Project"}], "energy_above_that_mixture_meV_per_atom": 45}, "structure": {"cell": {"a": 7.249, "c": 8.8}, "sites": [["Nb", "9d", 0.2465, 0, 0], ["V", "9e", 0.7426, 0, 0.5], ["Sb", "6c", 0, 0, 0.2608]], "relaxed_in": "r²SCAN", "before_relaxation": {"source": "a calculated one from the Open Quantum Materials Database", "space_group": "R32", "cell": {"a": 7.267, "c": 8.866}, "sites": [["Nb", "9d", 0.2456, 0, 0], ["V", "9e", 0.7438, 0, 0.5], ["Sb", "6c", 0, 0, 0.2611]]}}, "notes_on_the_results": {"notes": ["No lower state came from starting with parallel or opposed spins."]}, "run_times": {"relaxation_and_ground_state": ["The learned potential PET-OMat, first guess at the structure, which DFT may not use (8 atoms): 9 s on 4 vCPUs (AMD EPYC).", "r²SCAN single point, 7 runs (8 atoms): from 11 s (500 k-points, light settings) to 37 s (686 k-points) on 4 vCPUs (AMD EPYC), summing to 2.6 min.", "r²SCAN single point, 5 runs (spin-polarised, light settings): from 17 s (16 atoms, 6×6×6 k-mesh) to 47 s (16 atoms, 250 k-points) on 16 vCPUs (AMD EPYC), summing to 2.7 min.", "r²SCAN relaxation (8 atoms, 250 k-points, 5 steps): 18 s on 4 vCPUs (AMD EPYC).", "r²SCAN single point with band energies (8 atoms, 500 k-points, bands at 182 k-points): 14 s on 16 vCPUs (AMD EPYC).", "r²SCAN single point with density of states (8 atoms, 128 k-points, 1,024-point k-mesh for the density of states): 19 s on 4 vCPUs (AMD EPYC).", "r²SCAN+SOC single point with density of states (8 atoms, 128 k-points, 1,024-point k-mesh for the density of states): 24 s on 16 vCPUs (AMD EPYC).", "Together these used 67 vCPU-minutes."]}}